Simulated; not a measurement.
{"formula": "Ca4Zn3Si", "space_group": "Pmm2", "property": "orbital make-up of the electronic states", "method": {"name": "r²SCAN, with Löwdin's projections of the states", "program": "our DFT code", "known_error": "In our tests on 61 crystals, our DFT code and VASP agreed within 0.05 eV on a centre and 1 point on a share nine times in ten, but another choice of orbitals often changes a share by 10 to 60% of itself, and typically moves a centre by 0.1 eV, or by 0.3 for an early metal's d and 0.7 for a metal's p."}, "notes": ["Our DFT code projects the states on free atoms' orbitals, made orthogonal by Löwdin's method, and our own script averages over energy, so counts and shares are approximate.", "A shell's centre is the mean energy of the middle 80% of its filled states, over all its element's atoms, and its marks are the means around their 10% and 90% points. Its count includes its share of the bonds, so a formally empty shell has one too.", "In our tests against measurement (in arXiv:1505.05245 and arXiv:2007.11150), r²SCAN put the d states of Zn and Cd 1.6 to 3.2 eV too high.", "Energies are from the Fermi level, and states are counted down to −17 eV. A shell may have gaps between its marks, so its centre is a mean and needn't be a level. Weight in a distant band can pull a mark far out, and the centre too.", "Densities of states are of both spins, and are converged to about 5%, except beside narrow peaks and in dips. Those at the Fermi level are averaged over about 0.1 eV, so beside a steep edge they take in its tail.", "The empty d shell of Ca is projected on for the shares, and not for the counts.", "The d shell of Ca is wide enough to take in part of the neighbours' states, so its weight at the Fermi level can be too high."], "caution": "Some of these results are doubtful; see the notes after them.", "structure": {"cell": {"a": 4.231, "b": 4.373, "c": 11.143}, "sites": [["Ca", "1a", 0, 0, 0], ["Ca", "1b", 0, 0.5, 0.4923], ["Ca", "1c", 0.5, 0, 0.2723], ["Ca", "1d", 0.5, 0.5, 0.7908], ["Zn", "1a", 0, 0, 0.7023], ["Zn", "1b", 0, 0.5, 0.1943], ["Zn", "1c", 0.5, 0, 0.5801], ["Si", "1d", 0.5, 0.5, 0.0714]], "relaxed_in": "r²SCAN", "starting_structure": "a calculated one from the Alexandria database"}, "values": {"filled_shells": {"Zn 3d": {"electrons_per_atom": 10.0, "centre_eV": -7.31, "lower_mark_eV": -7.7, "upper_mark_eV": -7.0}, "Si 3p": {"electrons_per_atom": 4.3, "centre_eV": -1.66, "lower_mark_eV": -4.1, "upper_mark_eV": -0.4}}, "states_at_the_fermi_level_per_eV_per_atom": 0.55, "mean_states_per_eV_per_atom_in_ranges_from_the_fermi_level": {"−1.5 to 0 eV": 0.56, "−0.3 to 0 eV": 0.65, "0 to 0.3 eV": 0.52, "0 to 1.5 eV": 0.63}, "shares_at_the_fermi_level_percent": {"Ca 3d": 45, "Si 3p": 8, "the rest": 46}, "states_at_the_fermi_level_per_eV_per_atom_of_its_element": {"Ca 3d": 0.49, "Zn 3d": 0.006, "Si 3p": 0.37}}, "ground_state": {"method": "r²SCAN", "program": "our DFT code", "energy_above_hull_meV_per_atom": 46, "magnetic_order": "none"}, "notes_on_the_results": {"notes": ["Within 1.5 eV of the Fermi level the density of states, per eV and atom and averaged over about 0.1 eV, is highest (0.81) at +1.20 eV. Within 1.5 eV of the Fermi level it is lowest (0.35) at −1.25 eV.", "The rest of the states lies in shells that aren't named, such as most elements' outer s, or in no orbital, as between the atoms. At the Fermi level it is so large that the named shells are a poor description. Most metals' empty p shells aren't projected on, so their neighbours' counts and shares take in part of that weight."]}, "run_times": {"this_property": ["Our DFT code, r²SCAN single point with density of states, 2 runs (8 atoms, 288 k-points, 1,440-point k-mesh for the density of states): 32 to 34 s each on 16 vCPUs (AMD EPYC).", "Of these, the runs added for the analysis of the shells (methods run: r²SCAN) used 9.1 vCPU-minutes.", "Of these, the runs added for the analysis of the Fermi level (methods run: r²SCAN) used 8.5 vCPU-minutes.", "A calculation may also rest on runs that weren't added for it."]}}